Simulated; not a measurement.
{"formula": "IrSe2", "space_group": "Pnma", "property": "relaxed structure and ground state", "method": {"name": "MS2", "program": "VASP 6.6.1", "in_general": "The crystal is relaxed with density functional theory in VASP, a plane-wave PAW code, using MS2, a meta-GGA functional, with spin. DFT starts from a learned potential's guess (PET-MAD or PET-OMat) where that lies near the starting structure, and from the starting structure too where the guess goes far. A few collinear magnetic orders are tried wherever a moment survives, and the relaxation keeps the starting symmetry unless such an order lowers it. All this is at 0 K, for perfectly ordered crystals, without zero-point energy, spin–orbit coupling, a Hubbard U or long-range dispersion forces. VASP gives the energies, forces and stresses, and our own optimiser moves the atoms and the cell, with the stress corrected for the finite cutoff. In our tests, runs on one structure settled in states up to 0.17 eV per atom apart, and volumes were up to 8% too small."}, "structure": {"cell": {"a": 20.966, "b": 3.752, "c": 5.935}, "sites": [["Ir", "4c", 0.0768, 0.25, 0.0664], ["Ir", "4c", 0.3046, 0.25, 0.055], ["Se", "4c", 0.1224, 0.25, 0.4488], ["Se", "4c", 0.262, 0.25, 0.6776], ["Se", "4c", 0.3611, 0.25, 0.4234], ["Se", "4c", 0.4899, 0.25, 0.7229]], "relaxed_in": "MS2", "starting_structure": "a measured one from the Crystallography Open Database", "before_relaxation": {"space_group": "Pnma", "cell": {"a": 20.94, "b": 3.74, "c": 5.93}, "sites": [["Ir", "4c", 0.076, 0.25, 0.073], ["Ir", "4c", 0.304, 0.25, 0.058], ["Se", "4c", 0.121, 0.25, 0.455], ["Se", "4c", 0.263, 0.25, 0.676], ["Se", "4c", 0.363, 0.25, 0.426], ["Se", "4c", 0.493, 0.25, 0.73]]}}, "values": {"volume_Å3_per_atom": 19.45, "density_g_per_cm3": 9.96, "formation_energy_eV_per_atom": -0.31, "band_gap_eV": 0.33, "least_direct_gap_eV": 0.72, "magnetic_order": "none"}, "measured": ["Measured at an unlisted temperature: a = 20.940 Å, b = 3.740 Å and c = 5.930 Å (Wyckoff, Crystal Structures, volume 1, 1963; COD 9009096). The relaxed volume is 0.5% larger. In the measured cell, the relaxed fractional coordinates put every atom within 0.08 Å of its measured place."], "notes_on_the_results": {"notes": ["Relaxed IrSe₂: space group Pnma, 24 atoms in the primitive cell, 19.45 Å³ per atom, 9.96 g/cm³", "Neighbours: Ir1 has 6 Se at 2.44 to 2.52 Å [IrSe₆ octahedron, angles 81 to 101°]. Ir2 has 6 Se at 2.41 to 2.50 Å [IrSe₆ octahedron, angles 81 to 100°]. Se1 has 3 Ir (1 at 2.46 and 2 at 2.50 Å). Se2 has 3 Ir (1 at 2.41 and 2 at 2.45 Å) and 1 Se at 2.57 Å. Se3 has 3 Ir (2 at 2.44 and 1 at 2.49 Å) and 1 Se at 2.57 Å. Se4 has 3 Ir (1 at 2.50 and 2 at 2.52 Å). The shortest Ir–Ir distance is 3.75 Å.", "Formation energy: −0.310 eV per atom, from fcc Ir (space group Fm-3m) and trigonal Se (space group P3_121).", "Magnetism: no moments survive from a start with parallel spins.", "Band gap (MS2): 0.33 eV, indirect, from a point near k = (0, 0.14, 0.09) to the zone-boundary point k = (0, 0.5, 0.5). The least direct gap is 0.72 eV, at a point near k = (0, 0, 0.14). Here k is in the reciprocal axes of the conventional cell."]}, "run_times": {"this_calculation": ["VASP, MS2 single point (24 atoms, 15 k-points, spin-polarised, light settings): 8.3 min on 4 vCPUs (Intel Xeon).", "VASP, MS2 single point, 2 runs (24 atoms): 5.3 min (48 k-points) and 6.5 min (96 k-points) on 16 vCPUs (AMD EPYC).", "The learned potential PET-OMat, finite-difference Hessian to precondition DFT's relaxation (24 atoms): 9 s on 4 vCPUs (Intel Xeon).", "VASP, MS2 relaxation (24 atoms, 24 k-points, 5 steps): 7.5 min on 16 vCPUs (Intel Xeon).", "VASP, MS2 single point with band energies (24 atoms, 48 k-points, bands at 150 k-points): 25 min on 16 vCPUs (Intel Xeon).", "Together these used 12 vCPU-hours."]}}